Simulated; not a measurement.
{"formula": "PdPtGa", "space_group": "Pnma", "property": "electric field gradients and quadrupole couplings", "method": {"name": "r²SCAN", "program": "our DFT code", "known_error": "These runs use's own PAW data, which differ from the ground state's."}, "notes": ["The gradients are for atoms at rest. Vzz is the tensor's principal value of largest size. A coupling is the size of eQVzz/h, for the isotope's tabulated quadrupole moment Q (Stone, IAEA, INDC(NDS)-0833, 2021).", "Spin–orbit coupling is left out, which can move the gradients at and beside Pt. In our tests it moved some heavy elements' by next to nothing, and Bi's in Bi₂Se₃ by over half.", "We haven't compared a gradient at Pt with measurement, so the known error doesn't cover it."], "caution": "Some of these results are doubtful; see the notes after them.", "structure": {"cell": {"a": 5.481, "b": 4.083, "c": 7.887}, "sites": [["Pd", "4c", 0.1598, 0.25, 0.0686], ["Pt", "4c", 0.0397, 0.25, 0.71], ["Ga", "4c", 0.1948, 0.25, 0.3971]], "relaxed_in": "r²SCAN", "starting_structure": "a calculated one from the Open Quantum Materials Database"}, "values": {"sites": {"Pd": {"Vzz_1e21_V_per_m2": 2.99, "asymmetry": 0.34, "isotope": "105Pd", "quadrupole_coupling_size_MHz": 47.6, "highest_NQR_line_MHz": 14.0}, "Pt": {"Vzz_1e21_V_per_m2": -12.8, "asymmetry": 0.42, "Vzz_axis": "towards a neighbouring Pt"}, "Ga": {"Vzz_1e21_V_per_m2": 5.07, "asymmetry": 0.07, "isotope": "69Ga", "quadrupole_coupling_size_MHz": 21.0, "highest_NQR_line_MHz": 10.5}}}, "ground_state": {"method": "r²SCAN", "program": "our DFT code", "energy_above_hull_meV_per_atom": 16, "magnetic_order": "none"}, "notes_on_the_results": {"notes": ["By Löwdin's projections in our DFT code, Pt's d orbitals hold 9.06 electrons, and dxy + dx²−y² − (dxz + dyz)/2 − dz² is +0.02, with z along the axis of Vzz. These counts move charge from anions to cations, so they compare only between sites with like neighbours, and to about 0.03 electron. A positive imbalance makes Vzz more positive, but uneven p orbitals, which aren't counted, often outweigh it.", "The gradient at Pd and Pt is what is left of large parts that cancel. In our repeats of gradients over 0.3 × 10²¹ V/m² that passed our other checks, our DFT code's and VASP's sizes differed by over a quarter at 3 of 36 sites of Pd.", "At Pd and Ga, a coarser mesh of k-points may change the gradient by up to a quarter, or by 0.04 × 10²¹ V/m² where it is small.", "The remaining notes are on the crystal's structure and ground state.", "The crystal lies 16 meV per atom above another structure of this formula, one from Alexandria in space group Pnma too but with its atoms arranged differently."]}, "run_times": {"this_property": ["Our DFT code, r²SCAN single point with electric field gradients (12 atoms, 1,056 k-points): 81 s on 4 vCPUs (Intel Xeon).", "Our DFT code, r²SCAN single point with electric field gradients on a coarser k-mesh as a check (12 atoms, 500 k-points): 78 s on 4 vCPUs (Intel Xeon).", "Our DFT code, r²SCAN single point (12 atoms, 500 k-points): 85 s on 4 vCPUs (Intel Xeon).", "Together these used 16 vCPU-minutes."]}}